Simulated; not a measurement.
{"formula": "Y6RuSb2", "space_group": "P-62m", "property": "orbital make-up of the electronic states", "method": {"name": "r²SCAN+rVV10, with Löwdin's projections of the states", "program": "our DFT code", "known_error": "In our tests on 61 crystals, our DFT code and VASP agreed within 0.05 eV on a centre and 1 point on a share nine times in ten, but another choice of orbitals often changes a share by 10 to 60% of itself, and typically moves a centre by 0.1 eV, or by 0.3 for an early metal's d and 0.7 for a metal's p."}, "notes": ["Our DFT code projects the states on free atoms' orbitals, made orthogonal by Löwdin's method, and our own script averages over energy, so counts and shares are approximate.", "The values leave out spin–orbit coupling.", "The remaining notes are on the crystal's structure and ground state.", "r²SCAN+rVV10 can give a metal moments that are too large, or that the real one lacks, and can choose the wrong order."], "caution": "The crystal's structure or ground state is in some doubt; see the notes after the results.", "structure": {"cell": {"a": 8.208, "c": 4.171}, "sites": [["Y", "3f", 0.4009, 0, 0], ["Y", "3g", 0.7633, 0, 0.5], ["Ru", "1a", 0, 0, 0], ["Sb", "2d", "1/3", "2/3", 0.5]], "relaxed_in": "r²SCAN+rVV10", "starting_structure": "a calculated one from the Open Quantum Materials Database"}, "values": {"filled_shells": null, "shares_at_the_fermi_level_percent": null}, "ground_state": {"method": "r²SCAN+rVV10", "program": "our DFT code", "energy_above_hull_meV_per_atom": 8, "magnetic_order": "ferrimagnetic"}, "notes_on_the_results": {"notes": ["A run for this analysis departs from the ground state's: a moment differs by 0.33 μB. So one of the two isn't converged, or they are in different states. For that reason its figures, which follow, don't count as the crystal's values. Filled states per atom, of the shells that this analysis covers, with their centre, and in brackets their mean energies around the 10% and the 90% mark: Y 4d, 2.0 electrons at −1.78 eV (−4.62 to −0.26); Ru 4d, 7.5 electrons at −2.17 eV (−2.67 to −1.67); Sb 5s, 1.5 electrons at −9.82 eV (−10.19 to −8.53); Sb 5p, 3.8 electrons at −3.10 eV (−4.28 to −1.54). Energies are from the Fermi level, and states are counted down to −12 eV, or −17 for Y 4d, Sb 5s and Sb 5p. A shell may have gaps between its marks, and a little weight in a distant band can pull either one far out. The d shell of Y is wide enough to take in part of its neighbours' states, so its count can be too high.", "A run for this analysis departs from the ground state's: a moment differs by 0.33 μB. So one of the two isn't converged, or they are in different states. For that reason its figures, which follow, don't count as the crystal's values. States at the Fermi level, per eV and per atom of each element: Y 4d 0.623, Ru 4d 0.393, Sb 5s 0.009 and Sb 5p 0.097. So the states there are 77% Y 4d, 8% Ru 4d, 4% Sb 5p and 11% in other orbitals. The d shell of Y is wide enough to take in part of its neighbours' states, so its share can be too high. All the states, of both spins, per eV and atom: 0.542 at the Fermi level. Below it they average 0.691 over 0.3 eV and 0.614 over 1.5 eV, and above it 1.246 and 0.840. Averaged over about 0.1 eV, the curve that gives those means has 1.069 at its own Fermi level, so the figures at the Fermi level depend much on how the states are smeared and sampled. Within 1.5 eV of the Fermi level, and averaged over about 0.1 eV, that density is highest (1.26) at +0.10 eV, and stays above half of that from −0.18 to +1.18 eV. It is lowest (0.19) at the lower end of that range.", "The remaining notes are on the crystal's structure and ground state.", "In its magnetic order, a distortion strains the crystal by up to 0.2% and shifts atoms by up to 0.02 Å, which is averaged out in the structure that is given."]}, "run_times": {"this_property": ["Our DFT code, r²SCAN+rVV10 single point with density of states, 4 runs (9 atoms, 1,600-point k-mesh for the density of states, spin-polarised): from 3.0 min (225 k-points) to 7.4 min (832 k-points) on 16 vCPUs (AMD EPYC), summing to 19 min."]}}